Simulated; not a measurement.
{"formula": "Zr2NiSi2", "space_group": "C2/m", "property": "Bader charges", "method": {"name": "r²SCAN, with Bader's analysis of the density", "program": "our DFT code", "known_error": "In our tests on over 100 crystals, our DFT code's and VASP's mean charges of an element differed by 0.01 e in the median, and by about 0.3 e at most, in perchlorates, where our DFT code's match a calculation with all the electrons."}, "notes": ["Sites are numbered by element in the order of the structure's list, and are given only where an element's atoms differ by 0.05 e or more.", "A Bader charge is not an oxidation state: in a salt it's usually smaller, and in an alloy it also counts how the atoms share the space.", "Our own script averages the atoms' charges, and gives any maximum of the density on a bond between two like atoms of a non-metal or metalloid to those atoms.", "Electrons between the atoms, as in an electride, count as an atom's unless the density has a maximum there."], "structure": {"cell": {"a": 9.814, "b": 3.886, "c": 9.501, "beta": 117.97}, "sites": [["Zr", "4i", 0.0014, 0, 0.1752], ["Zr", "4i", 0.1896, 0, 0.6033], ["Ni", "4i", 0.2803, 0, 0.1441], ["Si", "4i", 0.3545, 0, 0.9352], ["Si", "4i", 0.4829, 0, 0.6186]], "relaxed_in": "r²SCAN", "starting_structure": "a calculated one from the Alexandria database"}, "values": {"mean_charges_e": {"Zr": 1.44, "Ni": -0.84, "Si": -1.02}, "charges_of_unlike_sites_e": {"Zr1": 1.51, "Zr2": 1.37, "Si1": -0.65, "Si2": -1.4}, "mean_basin_volumes_Å3": {"Zr": 14.6, "Ni": 14.3, "Si": 18.3}}, "ground_state": {"method": "r²SCAN", "program": "our DFT code", "energy_above_hull_meV_per_atom": 0, "magnetic_order": "none"}, "run_times": {"this_property": ["Our DFT code, r²SCAN single point with Bader charges (10 atoms, 540 k-points): 15 s on 16 vCPUs (AMD EPYC)."]}}